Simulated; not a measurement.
{"formula": "LaSn3", "space_group": "P6_3/mmc", "property": "Bader charges", "method": {"name": "r²SCAN, with Bader's analysis of the density", "program": "our DFT code", "known_error": "In our tests on over 100 crystals, our DFT code's and VASP's mean charges of an element differed by 0.01 e in the median, and by about 0.3 e at most, in perchlorates, where our DFT code's match a calculation with all the electrons."}, "notes": ["A Bader charge is not an oxidation state: in a salt it's usually smaller, and in an alloy it also counts how the atoms share the space.", "Our own script averages the atoms' charges, and gives any maximum of the density on a bond between two like atoms of a non-metal or metalloid to those atoms.", "Electrons between the atoms, as in an electride, count as an atom's unless the density has a maximum there.", "The values leave out spin–orbit coupling.", "The remaining notes are on the crystal's structure and ground state.", "r²SCAN puts grey tin, the reference for Sn, about 0.1 eV per atom too far below white tin, the metal (against the real difference in Mehl et al., arXiv:2010.07168). So a metal's formation energy can be about 0.1 eV too high for each Sn atom, as our fit to measured intermetallics also finds, with a wide scatter. That changes its energy above the hull only where elemental Sn is a competing phase."], "caution": "The crystal's structure or ground state is in some doubt; see the notes after the results.", "structure": {"cell": {"a": 6.804, "c": 5.612}, "sites": [["La", "2c", "1/3", "2/3", 0.25], ["Sn", "6h", 0.8481, 0.6962, 0.25]], "relaxed_in": "r²SCAN", "starting_structure": "a calculated one from the Alexandria database"}, "values": {"mean_charges_e": {"La": 1.39, "Sn": -0.46}, "mean_basin_volumes_Å3": {"La": 24.2, "Sn": 29.4}}, "ground_state": {"method": "r²SCAN", "program": "our DFT code", "energy_above_hull_meV_per_atom": 51, "magnetic_order": "none"}, "notes_on_the_results": {"notes": ["The remaining notes are on the crystal's structure and ground state.", "Another structure of this formula, a measured one (COD 5910073) in space group Pm-3m, lies 48 meV per atom below the crystal."]}, "run_times": {"this_property": ["Our DFT code, r²SCAN single point with Bader charges (8 atoms, 576 k-points): 29 s on 4 vCPUs (Intel Xeon)."]}}